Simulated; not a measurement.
{"formula": "KSb4F13", "space_group": "I-4", "property": "Raman spectrum", "method": {"name": "harmonic modes at Γ, from force constants, Born charges and Raman tensors by perturbation theory in r²SCAN, with Placzek's formula for a powder's areas at 532 nm and 300 K, off resonance", "program": "The DFT code, with our own scripts for the modes, their symmetries and their areas", "known_error": "In our tests on 40 insulators, half of 110 measured Raman lines were met within 1.4%, and nine in ten within 7%; the line of largest area was the one that is measured strongest in 8 of 10 crystals (whose spectra we took from memory), and no efficiency was set against a measured one."}, "notes": ["Strongest means of largest area. Widths aren't calculated, and a narrow line may stand taller.", "Only a few kinds of bond are examined in naming a mode's motion, so it may also stretch others.", "Stability away from Γ wasn't calculated.", "The values leave out spin–orbit coupling.", "The remaining notes are on the crystal's structure and ground state.", "The gap of a halide in r²SCAN is typically 25 to 35% too narrow, by our tests."], "caution": "Some of these results are doubtful; see the notes after them.", "structure": {"cell": {"a": 9.551, "c": 6.371}, "sites": [["K", "2a", 0, 0, 0], ["Sb", "8g", 0.0241, 0.2979, 0.497], ["F", "2c", 0, 0.5, 0.25], ["F", "8g", 0.0709, 0.8501, 0.6633], ["F", "8g", 0.0846, 0.3675, 0.9032], ["F", "8g", 0.0959, 0.7701, 0.2713]], "relaxed_in": "r²SCAN", "starting_structure": "a calculated one from the Materials Project"}, "values": {"lines_allowed_by_symmetry": 38, "strongest_line_cm-1": 532, "strongest_line_percent_of_area": 17, "strongest_line_efficiency_1e-9_per_cm_per_sr": 78, "total_efficiency_1e-9_per_cm_per_sr": 470, "lines": [{"frequency_cm-1": 53, "symmetry": "B", "area_percent_of_strongest": 55, "kinetic_energy_and_motion": "Sb 60%, F 37%; shifts SbF₃ groups"}, {"frequency_cm-1": 54, "symmetry": "E", "area_percent_of_strongest": 81, "kinetic_energy_and_motion": "Sb 57%, F 27%, K 15%; shifts SbF₃ groups"}, {"frequency_cm-1": 60, "symmetry": "A", "area_percent_of_strongest": 2, "kinetic_energy_and_motion": "Sb 72%, F 28%; shifts SbF₃ groups"}, {"frequency_cm-1": 69, "symmetry": "E", "area_percent_of_strongest": 13, "kinetic_energy_and_motion": "Sb 40%, F 33%, K 27%; shifts SbF₃ groups"}, {"frequency_cm-1": 82, "symmetry": "B", "area_percent_of_strongest": 8, "kinetic_energy_and_motion": "F 97%; turns SbF₃ groups"}, {"frequency_cm-1": 87, "symmetry": "A", "area_percent_of_strongest": 11, "kinetic_energy_and_motion": "Sb 53%, F 47%; shifts SbF₃ groups"}, {"frequency_cm-1": 96, "symmetry": "B", "area_percent_of_strongest": 16, "kinetic_energy_and_motion": "Sb 57%, F 42%; shifts SbF₃ groups"}, {"frequency_cm-1": 97, "symmetry": "E", "area_percent_of_strongest": 15, "kinetic_energy_and_motion": "F 42%, K 36%, Sb 22%"}, {"frequency_cm-1": 111, "symmetry": "B", "area_percent_of_strongest": 1, "kinetic_energy_and_motion": "F 60%, Sb 35%; turns SbF₃ groups"}, {"frequency_cm-1": 115, "symmetry": "A", "area_percent_of_strongest": 5, "kinetic_energy_and_motion": "F 52%, Sb 48%; shifts SbF₃ groups"}, {"frequency_cm-1": 120, "symmetry": "E", "area_percent_of_strongest": 4, "kinetic_energy_and_motion": "F 66%, Sb 25%; turns SbF₃ groups"}, {"frequency_cm-1": 133, "symmetry": "E", "area_percent_of_strongest": 2, "kinetic_energy_and_motion": "F 87%; turns SbF₃ groups"}, {"frequency_cm-1": 138, "symmetry": "B", "area_percent_of_strongest": 2, "kinetic_energy_and_motion": "F 73%, K 17%; turns SbF₃ groups"}, {"frequency_cm-1": 141, "symmetry": "A", "area_percent_of_strongest": 1, "kinetic_energy_and_motion": "F 67%, Sb 33%; turns SbF₃ groups"}, {"frequency_cm-1": 150, "symmetry": "A", "area_percent_of_strongest": 13, "kinetic_energy_and_motion": "F 88%; turns SbF₃ groups"}, {"frequency_cm-1": 154, "symmetry": "E", "area_percent_of_strongest": 2, "kinetic_energy_and_motion": "F 80%, Sb 20%; turns SbF₃ groups"}, {"frequency_cm-1": 164, "symmetry": "B", "area_percent_of_strongest": 2, "kinetic_energy_and_motion": "K 67%, F 32%"}, {"frequency_cm-1": 182, "symmetry": "E", "area_percent_of_strongest": 1, "kinetic_energy_and_motion": "F 91%"}, {"frequency_cm-1": 184, "symmetry": "B", "area_percent_of_strongest": "<1", "kinetic_energy_and_motion": "F 84%, Sb 15%"}, {"frequency_cm-1": 192, "symmetry": "A", "area_percent_of_strongest": 28, "kinetic_energy_and_motion": "F 81%, Sb 19%; turns SbF₃ groups"}, {"frequency_cm-1": 231, "symmetry": "B", "area_percent_of_strongest": 23, "kinetic_energy_and_motion": "F 94%; bends SbF₃ groups"}, {"frequency_cm-1": 238, "symmetry": "E", "area_percent_of_strongest": 4, "kinetic_energy_and_motion": "F 92%; bends SbF₃ groups"}, {"frequency_cm-1": 242, "symmetry": "A", "area_percent_of_strongest": 8, "kinetic_energy_and_motion": "F 94%; bends SbF₃ groups"}, {"frequency_cm-1": 249, "symmetry": "E", "area_percent_of_strongest": 5, "kinetic_energy_and_motion": "F 89%; bends SbF₃ groups"}, {"frequency_cm-1": 257, "symmetry": "A", "area_percent_of_strongest": 7, "kinetic_energy_and_motion": "F 91%; bends SbF₃ groups"}, {"frequency_cm-1": 258, "symmetry": "B", "area_percent_of_strongest": 11, "kinetic_energy_and_motion": "F 86%; bends SbF₃ groups"}, {"frequency_cm-1": 264, "symmetry": "A", "area_percent_of_strongest": 12, "kinetic_energy_and_motion": "F 90%; bends SbF₃ groups"}, {"frequency_cm-1": 288, "symmetry": "E", "area_percent_of_strongest": 10, "kinetic_energy_and_motion": "F 96%; bends SbF₃ groups"}, {"frequency_cm-1": 310, "symmetry": "B", "area_percent_of_strongest": 3, "kinetic_energy_and_motion": "F 96%; bends SbF₃ groups"}, {"frequency_cm-1": 458, "symmetry": "E", "area_percent_of_strongest": 7, "kinetic_energy_and_motion": "F 91%; stretches Sb–F antisymmetrically"}, {"frequency_cm-1": 459, "symmetry": "B", "area_percent_of_strongest": 22, "kinetic_energy_and_motion": "F 91%; stretches Sb–F antisymmetrically"}, {"frequency_cm-1": 478, "symmetry": "A", "area_percent_of_strongest": 33, "kinetic_energy_and_motion": "F 87%; stretches Sb–F antisymmetrically"}, {"frequency_cm-1": 486, "symmetry": "A", "area_percent_of_strongest": 66, "kinetic_energy_and_motion": "F 88%; stretches Sb–F"}, {"frequency_cm-1": 488, "symmetry": "B", "area_percent_of_strongest": 2, "kinetic_energy_and_motion": "F 89%; stretches Sb–F antisymmetrically"}, {"frequency_cm-1": 495, "symmetry": "E", "area_percent_of_strongest": 19, "kinetic_energy_and_motion": "F 88%; stretches Sb–F antisymmetrically"}, {"frequency_cm-1": 532, "symmetry": "A", "area_percent_of_strongest": 100, "kinetic_energy_and_motion": "F 86%; stretches Sb–F"}, {"frequency_cm-1": 551, "symmetry": "E", "area_percent_of_strongest": "<1", "kinetic_energy_and_motion": "F 87%; stretches Sb–F symmetrically"}, {"frequency_cm-1": 577, "symmetry": "B", "area_percent_of_strongest": "<1", "kinetic_energy_and_motion": "F 85%; stretches Sb–F symmetrically"}], "optical_modes_by_where_symmetry_allows_them": {"Raman": "12A", "Raman and infrared": "13B + 13E"}, "mean_electronic_permittivity": 2.58}, "ground_state": {"method": "r²SCAN", "program": "dft", "energy_above_hull_meV_per_atom": 0, "magnetic_order": "none"}, "notes_on_the_results": {"notes": ["The line at 54 cm⁻¹ is 81% as strong as the strongest, so a small error could make them change places.", "In the vibration at 532 cm⁻¹, with the largest move of an atom taken as 0.1 Å, the first-order changes of length include −0.01 to +0.12 Å for Sb–F (1.95 to 1.99 Å long, and changing most at 1.95) and −0.05 to −0.04 Å for K–F (2.67 to 2.94 Å long, and changing most at 2.94).", "For the three strongest lines, the sites with at least 15% of the kinetic energy are: F4 (67%) and F2 (18%) in the A line at 532 cm⁻¹; Sb (57%) and K (15%) in the E line at 54 cm⁻¹; F2 (40%) and F3 (38%) in the A line at 486 cm⁻¹. An element's sites are numbered in the structure's order.", "Polar modes are given at their transverse frequencies, with only the Raman area that is scattered within about 15 cm⁻¹ of those. Their longitudinal and oblique waves scatter at other frequencies, up to 583 cm⁻¹, and are left out of the lines, the total and the shares."]}, "run_times": {"this_property": ["r²SCAN DFPT Γ-point phonons, permittivity and Born charges with their ground state (18 atoms, 32 k-points, further k-points of its own for the field's response): 33 s on 16 vCPUs (AMD EPYC).", "r²SCAN DFPT Raman tensors and χ⁽²⁾ with their ground state (18 atoms, 3×3×3 k-mesh, further k-points of its own for the field's response): 36 s on 16 vCPUs (AMD EPYC).", "Together these used 18 vCPU-minutes."]}}